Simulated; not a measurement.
{"property": "XPS core-level shifts at a defect", "host": "bulk hexagonal BN", "formula": "BN", "space_group": "P6_3/mmc", "defect": "Mg on a site of B next to N on a site of B", "symbol": "Mg_B–N_B(+1)", "charge": 1, "series": ["Core-level shifts of Mg in bulk hexagonal BN"], "method": "Every value is calculated by DFT, and not measured, in the plane-wave PAW program VASP 6.6.1. The cell has 168 sites, on the measured lattice (Wyckoff, Crystal Structures, volume 1, 1963), with one mean-value k-point, a cutoff of 410 eV and the PAW files B_GW, Mg_GW and N. The start is the lowest state of this charge in an earlier search of many sites, shapes and spins, in r²SCAN and HSE06. Its relaxation is in the meta-GGA r²SCAN, as a closed shell. That state's bonds, charges and core levels are used to choose at most three atoms, within 5.5 Å of the defect. On that structure, r²SCAN, the screened hybrid HSE06 and the GGA PBEsol give each one's binding energy as the difference of two total energies (ΔSCF), without and with a whole core hole. Its electron leaves the cell, the valence electrons relax, and the atoms and the other core electrons are held. The hole has no spin, and there is no spin–orbit coupling. Such an energy holds a constant of the PAW file, so only its shift is given, from a reference in the same supercell. Our own code aligns each cell with the perfect one by its far atoms' core levels, and takes out the potential of a charged defect's images, as Kumagai and Oba's point charges (Phys. Rev. B 89, 195205) in the crystal's calculated static permittivity. Bader charges are from critic2, with the smooth valence density summed in the whole density's basins, so they can differ from all-electron ones. The warm-ups start from neutral atoms' density, which in a charged cell draws a harmless warning from VASP's mixer (BRMIX).", "definitions": "A positive shift is to a higher binding energy. It's that between two peaks of one sample, with one Fermi level, in the limit of few defects. A defect that moves the Fermi level also moves all the peaks together, which isn't counted. A charged defect's own potential is counted, with no screening by free carriers or by a nearby defect of the other sign. The initial-state part is from the Kohn–Sham core level in the ground state, and the screening part is the rest, which is negative where the electrons screen the hole better than at the reference. The final state is the one that an SCF with a closed shell reached, and there are no satellites, widths or intensities. Few atoms lie beside a dilute defect, so a shift doesn't show that its peak could be seen. A small v is a vacancy.", "lab_check": "This method missed its lab check, whose mark was a mean miss of 25%. On 36 shifts of a host's atom with one or two known bonds changed, r²SCAN's mean miss was 0.63 eV, or 56% of the measured shifts' mean size (59% in HSE06 and 52% in PBEsol). Of the 34 that were measured at 0.3 eV or more, it gave 33 the right sign and 1 almost no shift, but it gave the smaller shift of Si–H in silicon the wrong sign. All are lines of O, C, Si, Ge or As, so no metal's line was checked, and none was measured at a lone defect in a bulk crystal. They are of the same bond at a surface, at an interface or in a film, where its strain, screening and charge differ. Our shift was too large in 13 of the 14 where our defect was charged (mostly O–H), and too small in 15 of the 22 where it was neutral. On 6 shifts between two forms of a guest, mostly in heavily doped or implanted samples, r²SCAN's mean miss was 2.55 eV (89%), with every sign right. Most of that miss is from two shifts in SiO₂ between forms of opposite charge, which it made about 2.5 times too large.", "known_error": "In our tests in r²SCAN, a cell about twice as large moved 35 shifts at 16 charged defects by a mean 0.02 eV (1.5% of their mean size) and at most 0.08, and 12 shifts at 6 neutral ones by a mean 0.04 eV (6%) and at most 0.15, at a deep defect in silicon. A cutoff of 600 eV with harder PAW files for the light elements moved 20 shifts by a mean 0.01 eV (0.7%). Like atoms' core levels in the perfect cells differ by up to 0.04 eV, and mostly by under 0.01, so a shift of under 0.1 eV means little. Searching 61 defects again, with three times the random moves, found a lower state at 7 of their 183 stable charges (4%).", "notes": ["In our test on one pair of gas molecules, the frozen core of this PAW file for Mg made the Mg 2p shift 13% larger than all-electron ΔSCF's in PySCF."], "lines": [{"line": "Mg 2p", "atom": "Mg1", "which": "the defect's own Mg", "neighbours_in_r²SCAN": "4 N at 1.88 to 2.16 Å", "Bader_charge_in_r²SCAN_e": 1.62, "against": "the line of Mg_B(-1) in the same crystal", "shift_eV": {"r²SCAN": 2.66, "HSE06": 2.71, "PBEsol": 2.57}, "agreement_between_methods": "The three methods agree on the sign. They span 0.14 eV, or 5% of their mean size.", "parts_in_r²SCAN_eV": {"initial_state": 2.64, "screening": 0.02}, "alignment_and_images_included_in_r²SCAN_eV": 1.35, "reference_sites_in_r²SCAN": [{"neighbours": "4 N at 1.88 to 2.23 Å", "Bader_charge_e": 1.6}]}, {"line": "N 1s", "atom": "N2", "which": "part of the defect itself, on no site of N's own or sharing one", "neighbours_in_r²SCAN": "3 N at 1.28 to 1.38 Å", "Bader_charge_in_r²SCAN_e": 0.06, "against": "the line of N in the perfect crystal", "no_value": {"r²SCAN": "With the core hole, the electrons didn't pass our tests of convergence."}}, {"line": "N 1s", "atom": "N7", "which": "of the N at and around the defect, the one with the largest negative initial-state shift, which is on or near a site of its own, 1.6 Å from the nearest part of the defect", "neighbours_in_r²SCAN": "2 B at 1.37 to 1.39 Å and 1 Mg at 1.88 Å", "Bader_charge_in_r²SCAN_e": -2.2, "against": "the line of N in the perfect crystal", "shift_eV": {"r²SCAN": -1.82, "HSE06": -1.84, "PBEsol": -1.73}, "agreement_between_methods": "The three methods agree on the sign. They span 0.11 eV, or 6% of their mean size.", "parts_in_r²SCAN_eV": {"initial_state": -1.77, "screening": -0.05}, "alignment_and_images_included_in_r²SCAN_eV": 0.7, "reference_sites_in_r²SCAN": [{"neighbours": "3 B at 1.45 Å", "Bader_charge_e": -2.22}]}], "structure_in_r²SCAN": {"shape": "One Mg lies between the sites, with 4 N at 1.88 to 2.16 Å. One N lies on a 3-fold site of B, with 3 N at 1.28 to 1.38 Å. A 3-fold site of B is empty, 1.18 Å from the Mg and 2.57 Å from the N. Those two atoms are 2.88 Å apart.", "largest_force_eV_per_Å": 0.03, "triplet_above_the_closed_shell_at_this_structure_and_k_point_eV": 1.4, "nearest_and_most_shifted_atoms": {"columns": "atom, x, y and z (Å from the defect's middle), Bader charge (e), and initial-state shift (eV; B 1s, Mg 2p and N 1s) from its own site in the perfect crystal, or for one of the defect's own atoms from its reference", "rows": ["Mg1 0.909 0.045 0.770 +1.62 +2.64", "N2 -1.739 -0.034 -0.361 +0.06 +8.59", "N3 -0.657 -0.699 -0.227 -0.84 +2.97", "N4 -2.935 -0.694 -0.488 -1.24 +3.95", "N5 -1.710 1.345 -0.353 -1.17 +3.90", "N6 0.835 1.569 -0.354 -2.15 -1.17", "N7 2.212 -0.792 -0.295 -2.20 -1.77", "N8 0.833 -0.010 2.930 -2.27 +1.71", "B9 -2.934 -2.194 -0.460 +2.21 +1.73", "B10 -4.220 0.030 -0.461 +2.22 +1.59", "B11 -0.486 -2.182 -0.388 +2.21 +1.63", "B12 -0.370 2.180 -0.419 +2.19 +0.75", "B13 -2.967 2.144 -0.396 +2.22 +1.66", "B14 2.136 -2.160 -0.407 +2.22 -0.21", "B15 3.371 -0.027 -0.424 +2.22 -0.39", "B16 2.090 2.206 -0.444 +2.22 -0.08"]}, "references": {"Mg_B(-1)": "One Mg lies between the sites, with 4 N at 1.88 to 2.23 Å. A 3-fold site of B is empty, 1.11 Å from the Mg."}, "primitive_cell_Å": ["2.5040 0.0000 0.0000", "-1.2520 2.1685 0.0000", "0.0000 0.0000 6.6610"], "supercell_matrix": [[-2, 3, -1], [-2, 3, 1], [5, 3, -1]], "nearest_image_Å": 12.8}, "run_times": ["r²SCAN relaxation in VASP, with core levels and a triplet's single point, 2 runs (168 atoms): 675 to 1,703 s each on 16 vCPUs (AMD EPYC).", "r²SCAN relaxation of the perfect cell in VASP, with core levels (168 atoms): 107 s on 16 vCPUs (AMD EPYC).", "r²SCAN single point in VASP, and its Bader charges in critic2, 3 runs (168 atoms): 129 to 213 s each on 16 vCPUs (AMD EPYC).", "r²SCAN single points without a core hole and with each, in VASP, from a semilocal warm-up, 3 runs (168 atoms): 430 to 1,517 s each on 16 vCPUs (AMD EPYC, Intel Xeon).", "HSE06 single point without a core hole, in VASP, from a semilocal warm-up, 3 runs (168 atoms): 442 to 569 s each on 16 vCPUs (AMD EPYC, Intel Xeon).", "HSE06 single point with a core hole, in VASP, from a semilocal warm-up, 4 runs (168 atoms): 403 to 579 s each on 16 vCPUs (AMD EPYC).", "PBEsol single points without a core hole and with each, in VASP, from a semilocal warm-up, 3 runs (168 atoms): 134 to 247 s each on 16 vCPUs (AMD EPYC).", "PBEsol single point without a core hole, in VASP, from a semilocal warm-up (168 atoms): 57 s on 16 vCPUs (AMD EPYC)."]}